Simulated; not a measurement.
{"formula": "Ca2CoRhSn4", "space_group": "Amm2", "property": "Bader charges", "method": {"name": "r²SCAN, with Bader's analysis of the density", "program": "our DFT code", "known_error": "In our tests on over 100 crystals, our DFT code's and VASP's mean charges of an element differed by 0.01 e in the median, and by about 0.3 e at most, in perchlorates, where our DFT code's match a calculation with all the electrons."}, "notes": ["Sites are numbered by element in the order of the structure's list, and are given only where an element's atoms differ by 0.05 e or more.", "A Bader charge is not an oxidation state: in a salt it's usually smaller, and in an alloy it also counts how the atoms share the space.", "Our own script averages the atoms' charges, and gives any maximum of the density on a bond between two like atoms of a non-metal or metalloid to those atoms.", "Electrons between the atoms, as in an electride, count as an atom's unless the density has a maximum there.", "The values leave out spin–orbit coupling.", "The remaining notes are on the crystal's structure and ground state.", "r²SCAN puts the magnetic metals Cr, Fe and Co too low in energy beside many of their compounds, so one that has been made can seem unstable, most of all where that element is among its competing phases."], "caution": "The crystal's structure or ground state is in some doubt; see the notes after the results.", "structure": {"cell": {"a": 7.41, "b": 4.28, "c": 10.987}, "sites": [["Ca", "2a", 0, 0, 0], ["Ca", "2b", 0.5, 0, 0.1269], ["Co", "2a", 0, 0, 0.2747], ["Rh", "2b", 0.5, 0, 0.851], ["Sn", "4c", 0.1973, 0, 0.7101], ["Sn", "4c", 0.2923, 0, 0.4142]], "relaxed_in": "r²SCAN", "starting_structure": "a calculated one from the Open Quantum Materials Database"}, "values": {"mean_charges_e": {"Ca": 1.36, "Co": -0.61, "Rh": -1.17, "Sn": -0.23}, "charges_of_unlike_sites_e": {"Sn1": -0.29, "Sn2": -0.18}, "mean_basin_volumes_Å3": {"Ca": 14.1, "Co": 17.4, "Rh": 23.0, "Sn": 26.4}}, "ground_state": {"method": "r²SCAN", "program": "our DFT code", "energy_above_hull_meV_per_atom": 55, "magnetic_order": "antiferromagnetic"}, "notes_on_the_results": {"notes": ["The remaining notes are on the crystal's structure and ground state.", "Only some starts reach its moments, and DFT often gives such a metal moments that the real one lacks, so this one's may not be real."]}, "run_times": {"this_property": ["Our DFT code, r²SCAN single point with Bader charges (16 atoms, 288 k-points, spin-polarised): 4.9 min on 16 vCPUs (AMD EPYC)."]}}